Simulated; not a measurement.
{"formula": "La5Ru2Au2", "space_group": "Cmce", "property": "electric field gradients and quadrupole couplings", "method": {"name": "r²SCAN", "program": "dft", "known_error": "These runs use's own PAW data, which differ from the ground state's."}, "notes": ["The gradients are for atoms at rest. Vzz is the tensor's principal value of largest size. A coupling is the size of eQVzz/h, for the isotope's tabulated quadrupole moment Q (Stone, IAEA, INDC(NDS)-0833, 2021). A site's number counts its element's sites in the structure's order.", "Spin–orbit coupling is left out, which can move the gradients at and beside Au. In our tests it moved some heavy elements' by next to nothing, and Bi's in Bi₂Se₃ by over half."], "caution": "Some of these results are doubtful; see the notes after them.", "values": {"sites": {"La1": {"Vzz_1e21_V_per_m2": -1.51, "asymmetry": 0.64, "isotope": "139La", "quadrupole_coupling_size_MHz": 7.5, "highest_NQR_line_MHz": 1.54}, "La2": {"Vzz_1e21_V_per_m2": 4.29, "asymmetry": 0.89, "isotope": "139La", "quadrupole_coupling_size_MHz": 21.4, "highest_NQR_line_MHz": 4.18}, "Ru": {"Vzz_1e21_V_per_m2": -4.3, "asymmetry": 0.63, "isotope": "101Ru", "quadrupole_coupling_size_MHz": 47.8, "highest_NQR_line_MHz": 13.4}, "Au": {"Vzz_1e21_V_per_m2": 4.7, "asymmetry": 0.68, "Vzz_axis": "at 53° to its shortest bond (to La)", "isotope": "197Au", "quadrupole_coupling_size_MHz": 62.2, "highest_NQR_line_MHz": 33.4}}}, "structure": {"cell": {"a": 15.43, "b": 7.943, "c": 7.866}, "sites": [["La", "4a", 0, 0, 0], ["La", "16g", 0.1251, 0.1727, 0.3304], ["Ru", "8f", 0, 0.1422, 0.6409], ["Au", "8d", 0.2111, 0, 0]], "relaxed_in": "r²SCAN", "starting_structure": "a calculated one from the Alexandria database"}, "ground_state": {"method": "r²SCAN", "program": "dft", "energy_above_hull_meV_per_atom": 30, "magnetic_order": "none"}, "notes_on_the_results": {"notes": ["By Löwdin's projections in the DFT code, Au's d orbitals hold 9.61 electrons, and dxy + dx²−y² − (dxz + dyz)/2 − dz² is 0.00, with z along the axis of Vzz. These counts move charge from anions to cations, so they compare only between sites with like neighbours, and to about 0.03 electron. A positive imbalance makes Vzz more positive, but uneven p orbitals, which aren't counted, often outweigh it.", "The gradient at Au is less sure than the known error says. Those of linear gold(I) were 11 to 38% too small, and those of square-planar gold(III) up to 1.9 mm/s off, most of all where the measured one is near zero.", "At La1, La2 and Ru, a coarser mesh of k-points may change the gradient by up to a quarter, or by 0.04 × 10²¹ V/m² where it is small.", "Where the asymmetry is near 1, Vzz's sign and axis say little."]}, "run_times": {"this_property": ["r²SCAN single point with electric field gradients (18 atoms, 448 k-points): 2.9 min on 4 vCPUs (Intel Xeon).", "r²SCAN single point with electric field gradients on a coarser k-mesh as a check (18 atoms, 200 k-points): 2.9 min on 4 vCPUs (Intel Xeon).", "r²SCAN single point (18 atoms, 200 k-points): 40 s on 16 vCPUs (Intel Xeon).", "Together these used 34 vCPU-minutes."]}}